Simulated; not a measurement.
{"formula": "TmAu2", "space_group": "I4/mmm", "property": "surface energy and work function", "of": {"face": "(0 0 1)", "termination": "Au, with Tm at 1.46 Å beneath it as cut"}, "method": {"name": "r²SCAN on a slab", "program": "our DFT code", "known_error": "In our r²SCAN tests, work functions were 0.2 eV too low on average and up to 0.7 (37 faces of 16 crystals), and five elements' mean surface energies within 21% of measurement; compounds' are untested."}, "notes": ["The surface stress is rough: in our test on one face of a metal, it went from 0.8 to 1.9 N/m with the mesh and the thickness.", "The cut breaks 29.7 Au–Au (3.01 Å) and 14.9 Tm–Au (2.99 Å) bonds per nm², for the two new faces together.", "The slab is bare and stoichiometric. A learned potential (PET-OMat) chose its cut and starting positions, from which r²SCAN relaxed it. A reconstruction may have been missed, and no other thickness was tried.", "The values leave out spin–orbit coupling.", "The remaining notes are on the crystal's structure and ground state.", "Tm is calculated as trivalent, with its 4f electrons held in the core, so their moment and levels are left out. Its PAW file is pslibrary's, regenerated with an added f projector that was set by agreement with VASP.", "The ground state's values with spin–orbit coupling are our DFT code's without it, plus the changes that VASP finds in r²SCAN, since our DFT code can't add it with our PAW files that hold 4f electrons in the core."], "values": {"surface_energy_J_per_m2": 1.41, "work_function_eV": 4.71, "tensile_surface_stress_averaged_over_directions_N_per_m": 1.5, "outer_atoms_move_out_from_slab_middle_A": {"Au": -0.01}}, "structure": {"cell": {"a": 3.67, "c": 8.91}, "sites": [["Tm", "2a", 0, 0, 0], ["Au", "4e", 0, 0, 0.3356]], "relaxed_in": "r²SCAN", "starting_structure": "a measured one from the Crystallography Open Database", "slab": {"atoms": 12, "thickness_A": 17.8, "surface_cell": {"a": 3.67, "b": 3.67, "gamma": 90.0}}}, "ground_state": {"method": "r²SCAN", "program": "our DFT code", "energy_above_hull_meV_per_atom": 0, "magnetic_order_without_4f_moments": "none"}, "run_times": {"this_property": ["The learned potential PET-OMat, first guess at the structure, which DFT may not use (3 atoms): 10 s on 4 vCPUs (AMD EPYC).", "The learned potential PET-OMat, screening and relaxations of candidate slabs, 3 runs (at most 112 atoms): from 20 s (1 face) to 68 s (12 faces) on 16 vCPUs (AMD EPYC), summing to 1.8 min.", "Our DFT code, r²SCAN relaxation in a fixed cell, 3 runs (cell with vacuum): from 15 s (18 atoms, 49 k-points, 3 steps) to 30 s (15 atoms, 100 k-points, 5 steps) on 16 vCPUs (AMD EPYC), summing to 60 s.", "Our DFT code, r²SCAN single point, 2 runs (cell with vacuum): 24 s (15 atoms, 225 k-points) and 65 s (18 atoms, 121 k-points) on 16 vCPUs.", "Our DFT code, r²SCAN single point, 4 runs: from 16 s (3 atoms, 15×15×15 k-mesh) to 46 s (3 atoms, 4,500 k-points) on 4 vCPUs (AMD EPYC), summing to 2.2 min.", "Together these used 78 vCPU-minutes.", "These runs were for 3 cuts of its faces together."]}}